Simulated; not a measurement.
{"formula": "Li8Sm7Ge10", "space_group": "Cmmm", "property": "plasma frequency and Fermi velocity", "method": {"name": "r²SCAN", "program": "Our DFT code and BoltzTraP2 26.3.1", "known_error": "In our tests on 28 metals, its plasma frequencies missed the measured ones by 13% in the median and were mostly too high, most of all in the magnets Fe and FeSn, at 1.7 and 2.6 times the measured."}, "notes": ["BoltzTraP2 interpolated the bands from 3700 irreducible k-points. The sums over the Fermi surface are at 300 K, without spin–orbit coupling. The plasma frequency is Drude's, unscreened. All electrons are taken to have one mean free path λ, which isn't calculated. Correlations that make electrons heavier are left out.", "The remaining notes are on the crystal's structure and ground state.", "Sm is calculated as trivalent, with its 4f electrons held in the core, so their moment and levels are left out. Its PAW file is pslibrary's, regenerated with an added f projector that was set by agreement with VASP."], "values": {"plasma_frequency_eV": 1.92, "rms_fermi_velocity_1e5_m_per_s": 4.33, "resistivity_times_mean_free_path_1e-16_ohm_m2": 62.4, "lowest_plasma_frequency_eV": 1.16, "highest_plasma_frequency_eV": 2.51, "resistivity_times_mean_free_path_along_best_axis_1e-16_ohm_m2": 39.2, "resistivity_times_mean_free_path_along_worst_axis_1e-16_ohm_m2": 148}, "structure": {"cell": {"a": 6.828, "b": 33.09, "c": 4.373}, "sites": [["Li", "8p", 0.1884, 0.3572, 0], ["Li", "8q", 0.1908, 0.0754, 0.5], ["Sm", "2a", 0, 0, 0], ["Sm", "4i", 0, 0.4428, 0], ["Sm", "4j", 0, 0.161, 0.5], ["Sm", "4j", 0, 0.2796, 0.5], ["Ge", "4h", 0.3146, 0, 0.5], ["Ge", "4i", 0, 0.0938, 0], ["Ge", "4j", 0, 0.3735, 0.5], ["Ge", "8p", 0.1832, 0.2152, 0]], "relaxed_in": "r²SCAN", "starting_structure": "a measured one from the Crystallography Open Database"}, "ground_state": {"method": "r²SCAN", "program": "our DFT code", "energy_above_hull_meV_per_atom": 0, "magnetic_order_without_4f_moments": "none"}, "notes_on_the_results": {"notes": ["The plasma frequency is 2.51 eV along c, 1.84 along a and 1.16 along b, with a root mean square of 1.92. On their own k-mesh, these sums have 0.15 states per eV and atom at the Fermi level.", "The resistivity times λ is 39.2 × 10⁻¹⁶ Ω m² along c, 63.2 along a and 148 along b, with a harmonic mean of 62.4."]}, "run_times": {"this_property": ["Our DFT code, r²SCAN single point with band energies, 13 runs (25 atoms, 100 k-points): from 21 s (bands at 36 k-points) to 3.0 min (bands at 1,233 k-points) on 16 vCPUs (AMD EPYC), summing to 22 min.", "BoltzTraP2, band interpolation and Boltzmann transport, 5 runs (25 atoms, 9 bands): from 3 s (36 irreducible k-points) to 10 s (1,355 irreducible k-points) on 4 vCPUs (AMD EPYC), summing to 24 s.", "BoltzTraP2, band interpolation and Boltzmann transport (25 atoms, 9 bands, 3,700 irreducible k-points): 49 s on 32 vCPUs (Intel Xeon).", "Together these used 6.2 vCPU-hours."]}}